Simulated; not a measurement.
{"title": "Selective deposition: MoCl₅ [molybdenum pentachloride] on a layer of the inhibitor hexyne [3-hexyne] on amorphous HfO₂ with 6.7 OH per nm²", "layer": {"each_molecule_binds_by": "hexyne + H* → C₆H₁₁*", "molecules_in_the_full_cell": 3, "molecules_per_nm2": 2.5, "note": "The layer is taken as given here, whether or not it would form and last at a process's temperature."}, "notation": "A star marks what is bound to the surface, and an inhibitor's group is written as its formula in square brackets.", "series": [{"series": "Selective deposition: MoCl₅ [molybdenum pentachloride] on a layer of hexyne [3-hexyne] on each surface", "what_changes": "the surface"}, {"series": "Selective deposition: each precursor on a layer of hexyne [3-hexyne] on amorphous HfO₂ with 6.7 OH per nm²", "what_changes": "the precursor"}, {"series": "Selective deposition: MoCl₅ [molybdenum pentachloride] on a layer of each inhibitor on amorphous HfO₂ with 6.7 OH per nm²", "what_changes": "the inhibitor"}], "method": {"slab": "The slab was cut from a glass that the learned potential PET-MAD-S 1.6 quenched from the melt, and that r²SCAN+rVV10 relaxed to zero stress. Its lower part is held, and carries three split water molecules. That potential placed the water, and annealed the slab, and r²SCAN+rVV10 then chose among several forms. Learned potentials proposed the layer's packing. For this record DFT relaxed all but the 49 held atoms of the slab's 153 (Hf₂₈C₁₈H₄₄O₆₃), in a periodic cell of 11.05 by 10.82 Å at 92° (1.19 nm²) that is 32.5 Å high. Those atoms and that height are the full layer's.", "dft": "Plane-wave PAW DFT, with a cutoff of 540 eV (around which the plane waves fade out), the Γ point alone, Gaussian smearing of 0.01 eV and a dipole correction. Each gas is one molecule in a box, at the same cutoff. Structures were converged on r²SCAN+rVV10's own forces, to 0.05 eV/Å, or at worst 0.1, unless a doubt says otherwise, by our optimiser, in which a learned potential only chooses the next point. Each energy is then a single point with a search for lower electronic states, magnetic ones included. The values in HSE06-D3(BJ), optB88-vdW and rev-vdW-DF2 are such single points on r²SCAN+rVV10's structures, and not those methods' own minima or saddles.", "search": "The structures were proposed by the potential PET-MAD (PET-MAD-S 1.6, learned from r²SCAN without spin), with D3(BJ) added. For binding, the whole precursor was dropped on the layer from up to 32 starts, and the lowest were briefly annealed with the layer. A reaction's own start counts as bound too, unless the potential's way in to it has a hump that would hinder it. A lower start behind such a hump is noted, or listed as a reaction if it binds by over 1.8 eV. Each search's energies count from the lowest, in DFT, of a few forms of the layer alone, among them any lower one that it had itself made. These reactions were searched, unless a note says otherwise: the sort that is fastest on the clean face and up to two others, at the roomiest places that the layer leaves, and the likeliest of a few sorts of attack on the inhibitor. For each, the precursor was lowered into the layer from up to 32 starts, held with its bonds half made, and annealed. The lowest structures were climbed to saddles, or scanned along those bonds. Where the top was low, the precursor was also drawn back out by stages, to look for a higher point on its way in. DFT then converged the best path's top and its products, but didn't follow the path between them. A saddle has a negative curvature in DFT along the reacting bonds, and may have soft unstable motions besides. Where none was reached, the top is a structure that springs held, without the springs' energy, which can lie above or below the true saddle. Where the way in has a top too, the values are for the one whose free energy at 500 K is estimated to be higher, and each rate takes whichever is higher by its own method and temperature. A second learned potential also annealed some of the best structures, and its structure is used where DFT found that clearly lower. A lower pose or path, or another reaction altogether, may exist.", "warnings": "The optimiser's points go through the program's interface for dynamics, which can warn of a trajectory's energy whenever the search jumps to an unrelated structure. A real change of electronic state at a given structure shows against its single point, and is then listed as a doubt.", "states": "All of these are r²SCAN+rVV10's, unless a key names another method. An atom's number is its place in the cell, and a bonded neighbour is any atom within about 1.3 times the sum of the covalent radii, which at a saddle can be a mere contact. Energies count from the surface before the step, with any arriving gas far away. Atoms' moments are Hirshfeld's. A slab's gap and edges are those of the whole thin slab at its k-points, surface states and underside included, so they aren't the material's own. The dipole is the whole cell's, and is positive where its positive end is on top. The room above a site is the mean distance to the inhibitors' nearest heavy atom from points 1.5, 3 and 4.5 Å above it, each counted up to 6 Å. Positions are those of the precursor and the atoms that hold it, with the vacuum along +z.", "rates": "Rates are by transition-state theory, from each named method's energies on r²SCAN+rVV10's structures, with a value for each temperature. The spread is the range of the methods' logarithms. rev-vdW-DF2 and optB88-vdW are close kin, so their agreement shows little. Gases are ideal, with their translation, rigid rotation, symmetry number and spin. Calculated vibrations are r²SCAN+rVV10's harmonic ones, of the whole molecule and of the surface's light atoms that it engages. A small imaginary one counts as real, and any under 50 cm⁻¹ is raised to that. Vibrations from the clean face are r²SCAN+rVV10's harmonic ones for the same sort of state without the inhibitor, so they leave out any entropy that crowding takes. Estimated vibrations come from a rule of ours, which turns a gas's rigid motions into soft vibrations and is fitted to calculated ones, so their prefactors are only typical ones. On 919 calculated states, most of them outside that fit, it misses the free energy's thermal part by 12% on average (about 13-fold in a rate at 280 °C), and by far more with bulky ligands, so it's shifted to match a like calculated state where there is one. Every site is taken to cover 0.2 nm², to match the calculated one, to ignore its neighbours and to trap each molecule that strikes it while it's empty. Desorption follows from that by detailed balance. “At once” marks a constant over kT/h, about 10¹³ s⁻¹, where this theory fails and no spread is given. A reaction's rate is how fast an unreacted site is converted for good, if that were its only reaction. A product can fall back until its by-product leaves, or until a further step uses it up, which is assumed to take a second. Only the time that a site spends unreacted is counted, so a rate can exceed that step's. The rate includes the wait for a molecule, so it can't exceed the collisions, and methods that all reach that limit may still differ on the barrier. Tunnelling, other conformers and a weakly bound molecule's free gliding are left out, so the spread isn't the whole error. These are single steps on an ideal face, and not rates of growth."}, "known_errors": ["This method's transition states missed our check against measurements: r²SCAN+rVV10 put 18 of 19, mostly of small molecules on silicon and metals, lower against the gas than experiments do, and was off by 0.38 eV on average (76% of their mean size, or 3.7 decades in a rate at 250 °C), and rev-vdW-DF2 by 0.30 eV (59%). A second check judged r²SCAN+rVV10's mean errors by pass marks that we fixed beforehand. Its measurements are mostly of small molecules, and its desorptions mostly of weakly bound ones, near 200 K. The 55 free-energy barriers to desorption from metals were 22% off, mostly too high, which passes, but is no better than guessing one value for all (rev-vdW-DF2 was 30% off, mostly too low, and misses). Without Au and Ag r²SCAN+rVV10's error is 32%, which would miss. The 31 on bare oxides and graphite were 18% off, which passes (rev-vdW-DF2 was 29% off, and misses). The 20 prefactors of desorption were 1.5 decades off, mostly too high, which only just passes, but is no better than guessing one value for all. The 16 free-energy barriers to a first reaction on metals were 26% off, mostly too low, which misses (rev-vdW-DF2 was 26% off, mostly too low, and misses). The 14 free-energy barriers to a layer's decomposition on metals were 51% off, mostly too high, which misses, and is no better than guessing one value for all (rev-vdW-DF2 was 50% off, and misses). The worst was four times too high, in a perfect layer that left its fragments no free site, and 3 more layers gave no value. The 10 chances that a precursor reacts at a collision were 4.2 decades off, too high in 8, which misses, and is no better than guessing one value for all (rev-vdW-DF2 was 4.0 decades off, too high in 8, and misses). About half of those references are our estimates from the dose that saturates a face, whereas the calculation is for its best site. The 12 chances that H₂ or CH₄ reacts at a collision with a metal were 1.6 decades off, too high in 12, which passes (rev-vdW-DF2 was 1.0 decades off, too high in 10, and passes). The 43 full layers' densities were 27% off, which misses. On metals the outcome was right for 42 of 43 molecules that react on heating, and 18 of 27 that leave whole, which misses. Another 5 of its slowest cases hadn't ended. No rate was checked for a precursor of Mo, Ru or Hf, on a native oxide, or for any precursor on a layer.", "The layer is one packing in a small periodic cell, on an ideal slab, and a missing molecule repeats in every cell. A real layer has a range of gaps, and boundaries and dirt, and can spread aside to make room. A co-reactant can also change it, as by hydrolysing a silane's remaining ligands. So these numbers don't say whether a real film grows. No barrier in a layer has been checked against a measurement.", "Forty cases on layers were searched again, from another seed and with twice the effort. In r²SCAN+rVV10, 76 bound states moved by 0.06 eV on average (5% of the binding), and three were lower by 0.2 to 0.9 eV. 126 reactions' tops moved by 0.15 eV (13% of their mean distance from the gas's level): 12 were lower by 0.2 to 1.3 eV, and 14 higher by 0.2 to 1.0. So the fastest rate at 250 °C moved over a hundredfold on 17 of 75 faces. Both searches share their potentials and their rules for sites, and can miss the same path.", "Outside the rates, energies are electronic ones, extrapolated to no smearing, with no zero-point, thermal or entropy terms and no spin–orbit coupling. They hold for this slab and coverage, and the slab's size wasn't varied for this case.", "These are calculated steps on ideal slabs, and no forecast of whether or where a film grows, even where the methods agree. A rule that we built on such steps called 22 of 50 published cases of selective deposition rightly (44%), where always saying “no selectivity” gets 25."], "doubts": ["This is one patch of 1.2 nm² of one glass, whose sites differ from each other and from other patches'."], "on_the_full_layer": {"doubts": ["Some of these results are doubtful; see the notes after them."], "the_layer_alone": {"room_above_the_roomiest_site_Å": 2.8, "gap_eV": {"r²SCAN+rVV10": 3.54, "HSE06-D3(BJ)": 4.45}, "band_edges_from_the_vacuum_eV": {"r²SCAN+rVV10": {"highest_filled": -4.74, "lowest_empty": -1.2}, "HSE06-D3(BJ)": {"highest_filled": -5.23, "lowest_empty": -0.79}}, "dipole_e_Å": 0.58}, "binding": {"doubts": ["Some of these results are doubtful; see the notes after them."], "value": {"quantity": "adsorption energy of the whole precursor, which is negative where it binds", "eV": {"r²SCAN+rVV10": -1.17, "HSE06-D3(BJ)": -1.41, "optB88-vdW": -1.01, "rev-vdW-DF2": -0.69}, "agreement": "The slab's 4 methods with dispersion agree on the sign, and span 0.72 eV, or 62% of r²SCAN+rVV10's value."}, "held_by": "the charge that it has traded with the surface, with hydrogen bonding of its Cl to the face's H", "shortest_distances_Å": {"its Cl to the face's H": 2.12}, "height_of_its_Mo_above_the_undisturbed_layer's_highest_heavy_atom_Å": 0.1, "bader_charge_of_the_bound_molecule_e": -0.78, "notes_on_the_results": {"doubts": ["The bound precursor is partly or wholly an ion, with no bond to the face or the layer. Such ions repel, so this binding holds only for about one to a cell, and doesn't show that they would fill the sites."]}}, "reactions": [{"sort": "scission of its Mo–Cl bond", "equation": "MoCl₅ → MoCl₄* + Cl*"}, {"sort": "exchange of its Cl with the face's O–H", "equation": "O–H* + MoCl₅ → O–MoCl₄* + HCl", "outcome": "DFT converged a saddle. On the way in between the inhibitors, the potential found no hump that lay above both its own top of the reaction and a level 1.1 eV under the gas.", "doubts": ["Some of these results are doubtful; see the notes after them."], "values": [{"quantity": "energy of the saddle, from the layer and the gas apart", "eV": {"r²SCAN+rVV10": -0.25, "HSE06-D3(BJ)": -0.39, "optB88-vdW": -0.05, "rev-vdW-DF2": 0.32}, "agreement": "The slab's 4 methods with dispersion disagree on the sign, and span 0.71 eV, or 284% of r²SCAN+rVV10's value."}, {"quantity": "barrier, from the bound precursor to the saddle", "eV": {"r²SCAN+rVV10": 0.93, "HSE06-D3(BJ)": 1.02, "optB88-vdW": 0.96, "rev-vdW-DF2": 1.02}, "agreement": "The slab's 4 methods with dispersion span 0.09 eV, or 10% of r²SCAN+rVV10's value."}, {"quantity": "that top less the same reaction's on the clean face, each from its own reactants apart, in its own cell and at its own best site, which needn't be the same one", "eV": {"r²SCAN+rVV10": 1.7, "HSE06-D3(BJ)": 1.97, "optB88-vdW": 1.84, "rev-vdW-DF2": 1.96}, "agreement": "The slab's 4 methods with dispersion agree on the sign, and span 0.27 eV, or 16% of r²SCAN+rVV10's value."}, {"quantity": "reaction energy with its last product in the gas, from the layer and the gas apart", "eV": {"r²SCAN+rVV10": -0.17, "HSE06-D3(BJ)": -0.34, "optB88-vdW": -0.21, "rev-vdW-DF2": 0.04}, "agreement": "The slab's 4 methods with dispersion disagree on the sign, and span 0.38 eV, or 224% of r²SCAN+rVV10's value."}], "notes": ["HSE06-D3(BJ)'s values are less sure, since the program warned of the reaction's top (dispersion reference change)."], "states": [{"state": "the reaction's top", "energy_eV": -0.25, "lengths_Å": {"H95–Cl156": 1.38, "Mo154–O94": 1.88, "O94–H95": 1.59, "Mo154–Cl156": 2.68}, "height_of_its_Mo_above_the_undisturbed_layer's_highest_heavy_atom_Å": -1.8, "other_changes_among_the_surface's_own_bonds": "Hf74–O97 formed, and Hf84–O94 parted", "bonded_neighbours_Å": {"O94": "Mo154 1.88, Hf55 2.07", "H95": "Cl156 1.38", "Mo154": "O94 1.88, Cl158 2.29, Cl155 2.31, Cl157 2.34, Cl159 2.66, Cl156 2.68", "Cl156": "H95 1.38, Mo154 2.68"}, "bader_charges_e": {"O94": -1.13, "H95": 0.45, "Mo154": 1.99, "Cl156": -0.45}, "moments_muB": {"cell": 1.0, "Mo154": 1.59, "C124": -0.45, "O99": -0.18}, "gap_eV": {"r²SCAN+rVV10": 0.16, "HSE06-D3(BJ)": 1.18}, "dipole_e_Å": 0.19}, {"state": "the surface without what leaves", "energy_eV": -0.17, "lengths_Å": {"Mo154–O94": 1.71}, "height_of_its_Mo_above_the_undisturbed_layer's_highest_heavy_atom_Å": -1.8, "other_changes_among_the_surface's_own_bonds": "Hf74–O97 formed, and Hf84–O94 parted", "bonded_neighbours_Å": {"O94": "Mo154 1.71, Hf55 2.22", "Mo154": "O94 1.71, Cl155 2.24, Cl157 2.28, Cl158 2.29, Cl159 2.51"}, "bader_charges_e": {"O94": -0.93, "Mo154": 2.2}, "moments_muB": {"cell": 1.0, "Mo154": 0.81}, "gap_eV": {"r²SCAN+rVV10": 0.23, "HSE06-D3(BJ)": 0.99}, "dipole_e_Å": 0.14}], "positions_Å": {"the reaction's top": "Hf55 4.38 4.85 17.25; Hf84 1.84 6.85 15.50; O94 3.28 5.23 18.96; H95 4.27 5.47 20.17; Mo154 2.37 6.77 19.54; Cl155 0.61 6.68 18.05; Cl156 4.36 6.32 21.26; Cl157 2.56 9.05 20.03; Cl158 0.94 6.21 21.24; Cl159 3.67 7.58 17.37"}, "notes_on_the_results": {"doubts": ["Its saddle wasn't followed down to the reactants and the products.", "In the learned potential its products didn't keep the equation's bonds while they lay together on the surface, so only their energy apart is given."]}}, {"sort": "an attack across the C–O bond that anchors the inhibitor", "equation": "O–[C₆H₁₁]* + MoCl₅ → O–MoCl₄* + [C₆H₁₁]Cl"}], "rates": {"celsius": [250, 400, 550], "gas_pressure_Pa": 10, "log10_collisions_with_a_site_per_second": [4.1, 4.1, 4.0], "the_whole_molecule": {"vibrations": "estimated", "entropy_of_adsorption_J_per_mol_K_at_400_C_and_1_bar": -166, "desorption": {"log10_prefactor_per_second_at_400_C": 16.5, "arrhenius_activation_energy_eV_at_400_C": {"r²SCAN+rVV10": 1.03, "rev-vdW-DF2": 0.55, "optB88-vdW": 0.86, "HSE06-D3(BJ)": 1.26}, "log10_rate_constant_per_second": {"r²SCAN+rVV10": [6.6, 8.9, 10.2], "rev-vdW-DF2": [11.3, 12.5, 13.2], "optB88-vdW": [8.2, 10.1, 11.3], "HSE06-D3(BJ)": [4.3, 7.1, 8.8], "spread": [7.0, 5.4, 4.4]}}, "log10_share_of_sites_taken_if_it_did_not_react": {"r²SCAN+rVV10": [-2.5, -4.8, -6.2], "rev-vdW-DF2": [-7.1, -8.4, -9.1], "optB88-vdW": [-4.1, -6.0, -7.2], "HSE06-D3(BJ)": [-0.4, -3.0, -4.7], "spread": [6.7, 5.4, 4.4]}}, "reactions": [{"equation": "MoCl₅ → MoCl₄* + Cl*"}, {"equation": "O–H* + MoCl₅ → O–MoCl₄* + HCl", "vibrations": "calculated and estimated", "over_its_transition_state_from_the_bound_molecule": {"log10_prefactor_per_second_at_400_C": 11.8, "arrhenius_activation_energy_eV_at_400_C": {"r²SCAN+rVV10": 0.81, "rev-vdW-DF2": 0.9, "optB88-vdW": 0.84, "HSE06-D3(BJ)": 0.9}, "log10_rate_constant_per_second": {"r²SCAN+rVV10": [4.1, 5.8, 6.9], "rev-vdW-DF2": [3.2, 5.1, 6.4], "optB88-vdW": [3.8, 5.6, 6.7], "HSE06-D3(BJ)": [3.2, 5.1, 6.4], "spread": [0.9, 0.7, 0.5]}}, "log10_chance_that_a_colliding_molecule_reacts_before_it_leaves": {"r²SCAN+rVV10": [-2.5, -3.1, -3.3], "rev-vdW-DF2": [-8.0, -7.3, -6.8], "optB88-vdW": [-4.4, -4.5, -4.5], "HSE06-D3(BJ)": [-1.2, -2.0, -2.4], "spread": [6.8, 5.3, 4.4]}, "log10_rate_per_site_per_second_if_it_were_the_only_reaction": {"r²SCAN+rVV10": [1.6, 1.0, 0.7], "rev-vdW-DF2": [-3.9, -3.2, -2.8], "optB88-vdW": [-0.3, -0.4, -0.5], "HSE06-D3(BJ)": [2.8, 2.1, 1.6], "spread": [6.7, 5.3, 4.4]}}, {"equation": "O–[C₆H₁₁]* + MoCl₅ → O–MoCl₄* + [C₆H₁₁]Cl, where the inhibitor's group is in square brackets", "vibrations": "estimated", "over_its_transition_state_from_the_bound_molecule": {"log10_prefactor_per_second_at_400_C": 11.8, "log10_rate_constant_per_second": {"r²SCAN+rVV10": [-4.0, -0.5, 1.8], "rev-vdW-DF2": [-0.5, 2.3, 4.0], "optB88-vdW": [-0.2, 2.5, 4.2], "HSE06-D3(BJ)": [-7.3, -3.1, -0.3], "spread": [7.1, 5.6, 4.5]}}, "log10_rate_per_site_per_second_if_it_were_the_only_reaction": {"r²SCAN+rVV10": [-6.5, -5.3, -4.4], "rev-vdW-DF2": [-7.6, -6.1, -5.1], "optB88-vdW": [-4.3, -3.5, -3.0], "HSE06-D3(BJ)": [-7.7, -6.1, -5.1], "spread": [3.4, 2.6, 2.1]}}]}, "notes_on_the_results": {"doubts": ["D3's coefficients for Mo switch near these structures, by a step of about 0.13 eV for each such atom, so HSE06-D3(BJ)'s values are less sure."]}}, "on_the_layer_with_one_molecule_missing": {"the_layer_alone": {"room_above_the_roomiest_site_Å": 4.0, "gap_eV": {"r²SCAN+rVV10": 3.45, "HSE06-D3(BJ)": 4.34}, "band_edges_from_the_vacuum_eV": {"r²SCAN+rVV10": {"highest_filled": -4.76, "lowest_empty": -1.31}, "HSE06-D3(BJ)": {"highest_filled": -5.27, "lowest_empty": -0.92}}, "dipole_e_Å": 0.5}, "binding": {"value": {"quantity": "adsorption energy of the whole precursor, which is negative where it binds", "eV": {"r²SCAN+rVV10": -1.77, "HSE06-D3(BJ)": -2.17, "optB88-vdW": -1.49, "rev-vdW-DF2": -1.12}, "agreement": "The slab's 4 methods with dispersion agree on the sign, and span 1.05 eV, or 59% of r²SCAN+rVV10's value."}, "held_by": "bonding of its Mo to the face's O and hydrogen bonding of its Cl to the face's H", "shortest_distances_Å": {"its Cl to the face's H": 2.05, "its Mo to the face's O": 2.28}, "height_of_its_Mo_above_the_undisturbed_layer's_highest_heavy_atom_Å": -2.2, "bader_charge_of_the_bound_molecule_e": -0.9}, "reactions": [{"sort": "scission of its Mo–Cl bond", "equation": "MoCl₅ → MoCl₄* + Cl*", "outcome": "Its products didn't keep their bonds as DFT relaxed them."}, {"sort": "exchange of its Cl with the face's O–H", "equation": "O–H* + MoCl₅ → O–MoCl₄* + HCl"}, {"sort": "an attack across the C–O bond that anchors the inhibitor", "equation": "O–[C₆H₁₁]* + MoCl₅ → O–MoCl₄* + [C₆H₁₁]Cl", "outcome": "DFT converged a saddle, which in the learned potential leads from the whole precursor to the products. On the way in between the inhibitors, the potential found no hump that lay above both its own top of the reaction and a level 1.1 eV under the gas.", "values": [{"quantity": "energy of the saddle, from the layer and the gas apart", "eV": {"r²SCAN+rVV10": 0.26, "HSE06-D3(BJ)": 0.32, "optB88-vdW": 0.04, "rev-vdW-DF2": 0.34}, "agreement": "The slab's 4 methods with dispersion agree on the sign, and span 0.30 eV, or 115% of r²SCAN+rVV10's value."}, {"quantity": "barrier, from the bound precursor to the saddle", "eV": {"r²SCAN+rVV10": 2.03, "HSE06-D3(BJ)": 2.5, "optB88-vdW": 1.53, "rev-vdW-DF2": 1.46}, "agreement": "The slab's 4 methods with dispersion span 1.04 eV, or 51% of r²SCAN+rVV10's value."}, {"quantity": "reaction energy with all the products on the surface, from the layer and the gas apart", "eV": {"r²SCAN+rVV10": -1.36, "HSE06-D3(BJ)": -1.57, "optB88-vdW": -1.48, "rev-vdW-DF2": -1.23}, "agreement": "The slab's 4 methods with dispersion agree on the sign, and span 0.34 eV, or 25% of r²SCAN+rVV10's value."}, {"quantity": "reaction energy with its last product in the gas, from the layer and the gas apart", "eV": {"r²SCAN+rVV10": -0.97, "HSE06-D3(BJ)": -1.18, "optB88-vdW": -0.85, "rev-vdW-DF2": -0.92}, "agreement": "The slab's 4 methods with dispersion agree on the sign, and span 0.33 eV, or 34% of r²SCAN+rVV10's value."}], "states": [{"state": "the reaction's top", "energy_eV": 0.26, "lengths_Å": {"C107–Cl139": 3.11, "Mo138–O102": 1.85, "C107–O102": 2.21, "Mo138–Cl139": 2.34}, "height_of_its_Mo_above_the_undisturbed_layer's_highest_heavy_atom_Å": -1.0, "other_changes_among_the_surface's_own_bonds": "Hf74–O97 formed, and O51–Hf55 parted", "bonded_neighbours_Å": {"O102": "Mo138 1.85, Hf55 2.16", "C107": "C108 1.28, C106 1.43", "Mo138": "O102 1.85, Cl142 2.33, Cl139 2.34, Cl143 2.36, Cl140 2.36, Cl141 2.48", "Cl139": "Mo138 2.34"}, "bader_charges_e": {"O102": -1.06, "C107": -0.3, "Mo138": 2.26, "Cl139": -0.53}, "moments_muB": {"cell": 1.0, "Mo138": 0.81}, "gap_eV": {"r²SCAN+rVV10": 0.79, "HSE06-D3(BJ)": 1.57}, "dipole_e_Å": -0.23}, {"state": "the products on the surface", "energy_eV": -1.36, "lengths_Å": {"C107–Cl139": 1.77, "Mo138–O102": 1.75, "C107–O102": 3.02, "Mo138–Cl139": 2.86}, "height_of_its_Mo_above_the_undisturbed_layer's_highest_heavy_atom_Å": -1.1, "other_changes_among_the_surface's_own_bonds": "O51–Hf55 parted", "bonded_neighbours_Å": {"O102": "Mo138 1.75, Hf55 2.13", "C107": "C108 1.33, C106 1.49, Cl139 1.77", "Mo138": "O102 1.75, Cl143 2.27, Cl142 2.30, Cl140 2.37, Cl141 2.40, Cl139 2.86", "Cl139": "C107 1.77, Mo138 2.86"}, "bader_charges_e": {"O102": -1.0, "C107": 0.01, "Mo138": 2.23, "Cl139": -0.27}, "moments_muB": {"cell": 1.0, "Mo138": 0.81}, "gap_eV": {"r²SCAN+rVV10": 0.86, "HSE06-D3(BJ)": 1.69}, "dipole_e_Å": -0.16}, {"state": "the surface without what leaves", "energy_eV": -0.97, "lengths_Å": {"Mo138–O102": 1.72}, "height_of_its_Mo_above_the_undisturbed_layer's_highest_heavy_atom_Å": -1.0, "bonded_neighbours_Å": {"O102": "Mo138 1.72, Hf55 2.21", "Mo138": "O102 1.72, Cl142 2.26, Cl143 2.28, Cl141 2.37, Cl140 2.38"}, "bader_charges_e": {"O102": -0.95, "Mo138": 2.22}, "moments_muB": {"cell": 1.0, "Mo138": 0.79}, "gap_eV": {"r²SCAN+rVV10": 1.11, "HSE06-D3(BJ)": 1.98}, "dipole_e_Å": -0.41}]}], "rates": {"celsius": [250, 400, 550], "gas_pressure_Pa": 10, "log10_collisions_with_a_site_per_second": [4.1, 4.1, 4.0], "the_whole_molecule": {"vibrations": "estimated", "entropy_of_adsorption_J_per_mol_K_at_400_C_and_1_bar": -208, "desorption": {"log10_prefactor_per_second_at_400_C": 18.8, "arrhenius_activation_energy_eV_at_400_C": {"r²SCAN+rVV10": 1.71, "rev-vdW-DF2": 1.06, "optB88-vdW": 1.43, "HSE06-D3(BJ)": 2.11}, "log10_rate_constant_per_second": {"r²SCAN+rVV10": [2.3, 6.0, 8.3], "rev-vdW-DF2": [8.6, 10.8, 12.3], "optB88-vdW": [5.0, 8.0, 10.0], "HSE06-D3(BJ)": [-1.6, 2.9, 5.8], "spread": [10.2, 7.9, 6.5]}}, "log10_share_of_sites_taken_if_it_did_not_react": {"r²SCAN+rVV10": [0.0, -1.9, -4.2], "rev-vdW-DF2": [-4.4, -6.8, -8.2], "optB88-vdW": [-0.9, -3.9, -5.9], "HSE06-D3(BJ)": [0.0, 0.0, -1.8], "spread": [4.4, 6.8, 6.4]}}, "reactions": [{"equation": "O–H* + MoCl₅ → O–MoCl₄* + HCl"}, {"equation": "O–[C₆H₁₁]* + MoCl₅ → O–MoCl₄* + [C₆H₁₁]Cl, where the inhibitor's group is in square brackets", "vibrations": "estimated", "over_its_transition_state_from_the_bound_molecule": {"log10_prefactor_per_second_at_400_C": 12.9, "log10_rate_constant_per_second": {"r²SCAN+rVV10": [-7.2, -2.7, 0.1], "rev-vdW-DF2": [-1.8, 1.5, 3.6], "optB88-vdW": [-2.4, 1.0, 3.2], "HSE06-D3(BJ)": [-11.7, -6.2, -2.7], "spread": [9.9, 7.7, 6.3]}}, "log10_rate_per_site_per_second_if_it_were_the_only_reaction": {"r²SCAN+rVV10": [-7.2, -4.6, -4.1], "rev-vdW-DF2": [-6.2, -5.3, -4.6], "optB88-vdW": [-3.3, -2.9, -2.8], "HSE06-D3(BJ)": [-11.7, -6.3, -4.5], "spread": [8.4, 3.4, 1.8]}}]}}, "run_times": ["annealing of the layer with the learned potential PET-MAD and D3(BJ), 2 runs (137 to 153 atoms): 603 to 950 s each on 16 vCPUs (AMD EPYC).", "search for the precursor's poses on the layer with the learned potential PET-MAD and D3(BJ), 2 runs (143 to 159 atoms): 843 to 1,118 s each on 16 vCPUs (Intel Xeon).", "search for the precursor's reaction in the layer with the learned potential PET-MAD and D3(BJ), 6 runs (143 to 159 atoms): 2,471 to 4,223 s each on 16 vCPUs (AMD EPYC, Intel Xeon).", "r²SCAN+rVV10 relaxation of a molecule in the DFT code, with the learned potential PET-MAD choosing the steps, 4 runs (2 to 18 atoms): 15 to 104 s each on 8 vCPUs (AMD EPYC).", "r²SCAN+rVV10 single point of a molecule in the DFT code, with a search for lower electronic states, 4 runs (2 to 18 atoms): 16 to 59 s each on 8 vCPUs (AMD EPYC).", "r²SCAN+rVV10 relaxation, with the learned potential PET-MAD choosing the steps, 25 runs (125 to 159 atoms): 39 to 5,312 s each on 16 vCPUs (AMD EPYC, Intel Xeon).", "anneals by molecular dynamics, and relaxations with a learned potential, and not DFT, 10 runs (143 to 159 atoms): 66 to 197 s each on one shared H100.", "r²SCAN+rVV10 single point, with a search for lower electronic states, 18 runs (125 to 159 atoms): 136 to 1,320 s each on 16 vCPUs (AMD EPYC, Intel Xeon).", "r²SCAN+rVV10 search for a saddle in the DFT code, with the learned potential PET-MAD choosing the steps, 8 runs (143 to 159 atoms): 366 to 7,931 s each on 16 vCPUs (AMD EPYC, Intel Xeon).", "rev-vdW-DF2 single point, with a search for lower electronic states, 2 runs (137 to 153 atoms): 76 to 144 s each on 16 vCPUs (AMD EPYC, Intel Xeon).", "optB88-vdW single point, with a search for lower electronic states, 2 runs (137 to 153 atoms): 61 to 195 s each on 16 vCPUs (AMD EPYC, Intel Xeon).", "HSE06-D3(BJ) single point, with a search for lower electronic states (153 atoms): 21 s on one H100.", "rev-vdW-DF2 single point of a molecule in the DFT code, with a search for lower electronic states, 4 runs (2 to 18 atoms): 15 to 35 s each on 8 vCPUs (AMD EPYC).", "optB88-vdW single point of a molecule in the DFT code, with a search for lower electronic states, 4 runs (2 to 18 atoms): 11 to 36 s each on 8 vCPUs (AMD EPYC).", "HSE06-D3(BJ) single point of a molecule in the DFT code, with a search for lower electronic states (6 atoms): 16 s on one H200.", "HSE06-D3(BJ) single point of a molecule in the DFT code, with a search for lower electronic states, 2 runs (2 to 18 atoms): 14 to 47 s each on 8 vCPUs (AMD EPYC).", "rev-vdW-DF2 single points on 8 structures in the DFT code, with a search for lower electronic states, 2 runs (143 to 159 atoms): 2,098 to 4,000 s each on 16 vCPUs (Intel Xeon).", "optB88-vdW single points on 8 structures in the DFT code, with a search for lower electronic states, 2 runs (143 to 159 atoms): 814 to 889 s each on 16 vCPUs (AMD EPYC).", "HSE06-D3(BJ) single points on 8 structures in the DFT code, with a search for lower electronic states, 2 runs (143 to 159 atoms): 4,356 to 7,105 s each on 16 vCPUs (AMD EPYC).", "r²SCAN+rVV10 force constants by finite differences in the DFT code, 4 runs (153 to 159 atoms): 154 to 5,232 s each on 16 vCPUs (AMD EPYC, Intel Xeon).", "r²SCAN+rVV10 force constants by finite differences in the DFT code (6 atoms): 446 s on 8 vCPUs (AMD EPYC).", "r²SCAN+rVV10 held relaxation, with the learned potential PET-MAD choosing the steps, 2 runs (143 atoms): 1,201 to 1,547 s each on 16 vCPUs (Intel Xeon).", "HSE06-D3(BJ) single point, with a search for lower electronic states (137 atoms): 26 s on one H200.", "HSE06-D3(BJ) single point of a molecule in the DFT code, with a search for lower electronic states (18 atoms): 63 s on 16 vCPUs (Intel Xeon)."]}